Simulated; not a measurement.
{"formula": "IrAsTe4", "space_group": "P2/m", "property": "Mössbauer parameters", "of": {"nucleus": "193Ir"}, "method": {"name": "r²SCAN+rVV10", "program": "dft", "known_error": "These runs use's own PAW data, which differ from the ground state's."}, "notes": ["Spin–orbit coupling is left out, which can move the gradients at and beside Ir and Te. In our tests it moved some heavy elements' by next to nothing, and Bi's in Bi₂Se₃ by over half.", "Where the asymmetry is near 1, the signs and Vzz's axis say little."], "values": {"sites": {"Ir": {"isomer_shift_mm_per_s": -0.63, "quadrupole_splitting_mm_per_s": 0.89, "Vzz_1e21_V_per_m2": 5.13, "asymmetry": 0.91, "Vzz_axis": "at 71° to its shortest bond (to Te)"}}}, "structure": {"cell": {"a": 5.519, "b": 3.996, "c": 7.005, "beta": 91.43}, "sites": [["Ir", "1a", 0, 0, 0], ["As", "1f", 0, 0.5, 0.5], ["Te", "2m", 0.2743, 0, 0.315], ["Te", "2n", 0.2613, 0.5, 0.8556]], "relaxed_in": "r²SCAN+rVV10", "starting_structure": "a calculated one from the Open Quantum Materials Database"}, "ground_state": {"method": "r²SCAN+rVV10", "program": "dft", "energy_above_hull_meV_per_atom": 99, "magnetic_order": "none"}, "notes_on_the_results": {"notes": ["The parameters are for atoms at rest. Velocities are for the γ ray of 73 keV. The splitting has the sign of eQVzz, for the ground level's tabulated quadrupole moment Q of +751 mb (Stone, IAEA, INDC(NDS)-0833, 2021).", "By Löwdin's projections in the DFT code, Ir's d orbitals hold 8.10 electrons, and dxy + dx²−y² − (dxz + dyz)/2 − dz² is −0.04, with z along the axis of Vzz. These counts move charge from anions to cations, so they compare only between sites with like neighbours, and to about 0.03 electron. A positive imbalance makes Vzz more positive, but uneven p orbitals, which aren't counted, often outweigh it.", "The isomer shift is against Ir metal, from the density at the nucleus by a straight line that is fitted to the measured shifts of 7 sites. So few sites make the known error itself unsure, and five of them are complex ions, which we calculated in salts of our own choice."]}, "run_times": {"this_property": ["r²SCAN+rVV10 single point with electric field gradients (6 atoms, 2,640 k-points): 94 s on 16 vCPUs (Intel Xeon).", "r²SCAN+rVV10 single point with electric field gradients on a coarser k-mesh as a check (6 atoms, 1,200 k-points): 2.1 min on 4 vCPUs (Intel Xeon).", "r²SCAN+rVV10 single point (6 atoms, 576 k-points): 16 s on 16 vCPUs (Intel Xeon).", "Together these used 38 vCPU-minutes."]}}